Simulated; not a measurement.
{"formula": "BaSb2F12", "space_group": "P-1", "property": "pair of antisites", "of": {"defect": "Ba and Sb on each other's sites", "ends_as": "another defect, in which an exchanged atom lies far from the site that it was given", "charge": 0}, "method": {"name": "r²SCAN+rVV10 supercell, relaxed in a fixed cell", "program": "dft", "known_error": "It wasn't checked against measurement; in our tests larger cells changed it by up to 0.52 eV, and may change it by more where the two atoms aren't neighbours or leave their sites."}, "notes": ["Two nearby atoms of unlike elements, from among Ba and Sb, were exchanged in a supercell of 75 atoms that repeats every 10.5 Å, and all atoms were relaxed in the fixed cell.", "Only the neutral defect was calculated, though in a crystal with a gap a charged one may cost less.", "The values leave out spin–orbit coupling.", "The remaining notes are on the crystal's structure and ground state.", "The gap of a halide in r²SCAN+rVV10 is typically 25 to 35% too narrow, by our tests."], "caution": "Some of these results are doubtful; see the notes after them.", "structure": {"cell": {"a": 4.916, "b": 4.924, "c": 8.864, "alpha": 101.96, "beta": 91.98, "gamma": 96.94}, "sites": [["Ba", "1a", 0, 0, 0], ["Sb", "2i", 0.4023, 0.3105, 0.7181], ["F", "2i", 0.1253, 0.4637, 0.8501], ["F", "2i", 0.1724, 0.9657, 0.7027], ["F", "2i", 0.2405, 0.4017, 0.547], ["F", "2i", 0.3116, 0.8524, 0.3812], ["F", "2i", 0.3781, 0.336, 0.2176], ["F", "2i", 0.4593, 0.7797, 0.092]], "relaxed_in": "r²SCAN+rVV10", "starting_structure": "a calculated one from the Materials Project"}, "values": {"energy_to_exchange_two_nearby_atoms_eV": 8.64}, "ground_state": {"method": "r²SCAN+rVV10", "program": "dft", "energy_above_hull_meV_per_atom": 0, "magnetic_order": "none"}, "notes_on_the_results": {"notes": ["Those differ slightly, which adds to the error of any difference between the runs, and can by itself fail a check.", "The pair is Ba–Sb (3.70 Å), whose exchange takes 8.64 eV.", "The exchanged Ba ends 1.0 Å from the site that it was given, so the energy is that of what the swap turns into, and not of a plain pair of antisites. The distances that shorten by 0.4 Å or more, to under 3.6 Å, are 1 F–Sb from 2.77 to 1.92 Å, 2 F–Sb from 2.92 to 1.96 Å, 2 Ba–F from 3.37 to 2.74 Å, 1 Ba–F from 3.57 to 3.17 Å, 1 Ba–F from 3.90 to 3.30 Å, 1 Ba–F from 4.46 to 3.40 Å and 7 more, which may include new bonds. In all, 1 Sb, 1 Ba and 1 F move by 0.9 to 1.1 Å.", "The crystal's gap in r²SCAN+rVV10 is 5.88 eV, and the swap leaves 2.0 electrons in it, about 0.7 eV above the valence band, and 2.0 empty states in it, about 1.0 eV above the valence band. Further filled levels lie up to about 0.3 eV above the valence band.", "A learned potential (PET-OMat) gave DFT its first guess, and found no other low minimum by pushing the atoms around this pair, leaving aside any in which it goes back.", "The remaining notes are on the crystal's structure and ground state.", "The crystal's relaxation began in space group P1 with 15 atoms in the primitive cell, and ended within 0.03 Å of the higher symmetry of space group P-1."]}, "run_times": {"this_property": ["The learned potential PET-OMat, relaxations of a supercell with an antisite pair (75 atoms, 1 defect position): 3.3 min on 16 vCPUs (AMD EPYC).", "r²SCAN+rVV10 relaxation in a fixed cell, 2 runs (75 atoms, 8 k-points): 35 s (6 steps) and 66 s (9 steps) on 16 vCPUs (AMD EPYC).", "r²SCAN+rVV10 single point, 2 runs (75 atoms, 8 k-points, spin-polarised): 6.0 min each on 16 vCPUs (AMD EPYC).", "r²SCAN+rVV10 single point, 2 runs: 6 s (15 atoms, 90 k-points) and 41 s (75 atoms, 18 k-points) on 16 vCPUs (AMD EPYC).", "r²SCAN+rVV10 single point (15 atoms, 40 k-points): 28 s on 4 vCPUs (Intel Xeon).", "Together these used 4.8 vCPU-hours.", "Its runs, timed or not, include those on the perfect crystal."]}}